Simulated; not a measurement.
{"stack_from_the_bottom_up": "Al3Sc(111) | 6 atomic planes of TiN(001) | Al3Sc(111)", "subject": "The electrical resistance and the adhesion of a thin crystalline layer between two conductors, as at the floor of a via in a chip's wiring.", "series": ["Conductors on both sides of 6 atomic planes of TiN(001) (what changes is the conductor, and with it the match of the lattices)", "Films of TiN(001) between two crystals of Al3Sc(111) (what changes is the film's thickness)"], "method": {"structure": "Plane-wave PAW r²SCAN in our DFT code, at 0 K, with a smooth cutoff centred on 510 eV and no spin–orbit coupling. The slab has 240 atoms and 88 Å², with vacuum beyond it and a dipole correction. Its crystals share one plane lattice, at which each bulk was relaxed along the normal. Each lead's outer planes keep that bulk's spacing, and the upper ones move as one block. The rest was relaxed with 10 k-points in the plane and 0.2 eV of Gaussian smearing, without spin.", "search": "The learned potentials PET-MAD-XS and PET-MAD proposed forms, in 360 relaxations and short anneals. Those varied each crystal's translation and twin, and the number of each lead's atoms at its face (by whole formula units), which come from or go to its bulk. 2 of 2 independent searches ended within 0.01 J/m² of PET-MAD's lowest. r²SCAN relaxed 8 forms, and the lowest that kept both leads' crystals whole is given, whose start PET-MAD had put 0.09 J/m² over its own. The faces, their terminations and orientation, and the repeat were chosen, and not searched. The interfaces were kept sharp, so mixing and reaction weren't tried.", "resistance": "Landauer transmission at zero bias between two semi-infinite perfect crystals, from plane-wave PAW DFT in our DFT code, in r²SCAN, PBEsol and LAK (the meta-GGA of Lebeda, Aschebrock and Kümmel), all on one structure. The junction's potential comes from a slab of 336 atoms, with about 15 Å or more of each crystal, k-points that span 38 Å or more, a Gaussian smearing of 0.1 eV and no search for lower electronic states. Each crystal's potential comes from a bulk run of its own. The plane waves fade out smoothly around 510 eV in r²SCAN, 480 eV in PBEsol and 570 eV in LAK. The conductance per area, G, is averaged over the electrons' energies at 300 K, with the atoms at rest, and is summed over 50 inequivalent k-points in r²SCAN, on a fixed mesh of 16×6. With G₁ and G₂ the perfect crystals' ballistic conductances, the specific resistance is 1/G − (1/G₁ + 1/G₂)/2, a formula that takes the arriving electrons' directions to be randomised. 1 fΩ m² is 10⁻¹⁵ Ω m².", "adhesion": "The work of adhesion parts two materials. A bare lead is left with a perfect, pure face, for which any atoms come from or go to its bulk, and a film stays on its other side. Each half keeps the stack's plane lattice, and was shaken and relaxed by r²SCAN, with no search for reconstructions. The energies are single points with 22 k-points and 0.15 eV of smearing, extrapolated to none, each with a search for lower electronic states, which tries other magnetic orders in r²SCAN only. PBEsol and RPBE use r²SCAN's structures, scaled evenly to their own mean volume of the two leads."}, "checks_and_errors": {"resistance": "This method missed its lab check. On sharp joins of 27 pairs of elemental metals, the main method differed from the resistances measured in cold, mostly sputtered multilayers by a factor of 1.8 on average, with 16 too high, and several off by over threefold. A magnet counted by a quarter of the sum of its two spins' resistances. Without the 4 pairs that mix most in those samples the mean factor was 1.6. Where two pairs' measurements differ by over 75%, it ordered them rightly 83% of the time. Through a layer of h-BN it was many orders of magnitude under the one measurement, whose transferred sheet may not have been in clean contact. We found no usable measurement for a conducting liner, a residue or a compound's join. As a second code, SIESTA with TBtrans repeated 88 of our smaller junctions in PBEsol, on the same structures and by the same formula. Of those, 53 had a liner or residue, and 81 were drawn at random. It gave no result on 2 more. It hadn't finished 2 more. Our DFT code's whole resistance differed from SIESTA's by a median 1.9%, and by at most 17%.", "adhesion": "Works of adhesion missed our lab check, on 12 similar pairs, nearly all with Cu. Clean cells at 0 K differed from the measurements, most of which were made hot, by 99% of their size on average (10 too high).", "our_tests_of_these_stacks": "In 12 stacks, longer leads with refined k-points moved the resistance by under 4%, but by 9% through graphene. In eight, denser k-points moved the work by under 1%. Relaxing 4 Å more of each lead moved the work by up to 3%, and the resistance by up to 4% in six joins and by 5, 9 and 21% through three crystalline films. In 11 such stacks drawn at random, a search of twice the effort from another seed found a form over 0.01 J/m² lower once, by 0.08 J/m². The match matters more: Mo(001) | TiN(001) | Mo(001) had about three times the resistance and twice the adhesion with Mo[100] along TiN[110], atom for atom, as with their cube axes aligned, at 8:9 cells. ", "limits": "The film has no vacancies or grain boundaries, and its atoms are at rest, so it lacks a real film's own resistivity, and its resistance needn't rise with its thickness. A real liner is often amorphous, off its formula or oxidised. A small repeat has no widely spaced misfit dislocations, and fixes the crystals' orientation and strain."}, "layers_in_r²SCAN": {"lower Al3Sc": {"crystal": "L12", "surface_cells": 3, "principal_strains_in_the_plane_percent": [1.2, -0.1], "strain_along_the_normal_percent": -0.2}, "TiN": {"crystal": "rock salt", "surface_cells": 10, "principal_strains_in_the_plane_percent": [0.2, -2.3], "height_from_its_lowest_atom_to_its_highest_A": 10.87, "mean_and_largest_distance_of_an_atom_from_its_crystal's_site_A": [0.04, 0.14], "least_angle_between_its_closest_rows_of_metal_atoms_and_those_of_the_crystal_below_deg": 0}, "upper Al3Sc": {"crystal": "L12", "surface_cells": 3, "principal_strains_in_the_plane_percent": [1.2, -0.1], "strain_along_the_normal_percent": -0.2, "least_angle_between_its_closest_rows_of_metal_atoms_and_those_of_the_crystal_below_deg": 0, "orientation": "the lower lead's"}, "atoms_added_to_the_lower_and_the_upper_lead's_perfect_face": [0, 0]}, "resistance": {"by_method": {"r²SCAN": {"specific_resistance_fOhm_m2": 4.57, "conductance_per_fOhm_m2": 0.1559, "perfect_crystal's_ballistic_conductance_per_fOhm_m2": 0.542, "percent_of_channels_reflected": 71.2, "change_in_the_resistance_on_every_other_k_point_percent": 1.8}, "PBEsol": {"specific_resistance_fOhm_m2": 4.53, "conductance_per_fOhm_m2": 0.157, "perfect_crystal's_ballistic_conductance_per_fOhm_m2": 0.545, "percent_of_channels_reflected": 71.2, "change_in_the_resistance_on_every_other_k_point_percent": 3.9}, "LAK": {"specific_resistance_fOhm_m2": 4.72, "conductance_per_fOhm_m2": 0.1522, "perfect_crystal's_ballistic_conductance_per_fOhm_m2": 0.542, "percent_of_channels_reflected": 71.9, "change_in_the_resistance_on_every_other_k_point_percent": 1.5}}, "range_across_methods_as_percent_of_their_mean": 4.1, "what_it_adds_to_a_via_of_10_by_10_nm_in_r²SCAN_ohm": 45.7}, "adhesion": {"lower Al3Sc | TiN": {"work_of_adhesion_J_m2": {"r²SCAN": 1.25, "PBEsol": 1.38, "RPBE": 0.83}, "work_functions_of_the_parted_faces_in_r²SCAN_eV": {"lower half": 4.31, "upper half": 2.76}}, "TiN | upper Al3Sc": {"work_of_adhesion_J_m2": {"r²SCAN": 1.25, "PBEsol": 1.38, "RPBE": 0.83}, "work_functions_of_the_parted_faces_in_r²SCAN_eV": {"lower half": 2.76, "upper half": 4.31}}}, "with_copper_for_comparison": {"Cu(111) | 6 atomic planes of TiN(001) | Cu(111)": {"specific_resistance_fOhm_m2": {"r²SCAN": 2.37, "PBEsol": 2.34, "LAK": 2.36}, "work_of_adhesion_J_m2": {"r²SCAN": 1.31, "PBEsol": 1.42, "RPBE": 0.71}}}, "bonds_and_charges_in_r²SCAN": {"lower Al3Sc | TiN": {"spacing_of_the_two_first_layers_A": 2.56, "their_ranges_of_heights_A": [0.74, 0.22], "pairs_of_the_two_materials": {"Al-N": {"shortest_A": 2.09, "within_2.3_A": {"per_nm2": 2.3, "mean_A": 2.12}}, "Al-Ti": {"shortest_A": 2.81, "within_3.19_A": {"per_nm2": 18.2, "mean_A": 2.95}}, "Sc-N": {"shortest_A": 2.35, "within_2.59_A": {"per_nm2": 2.3, "mean_A": 2.39}}, "Sc-Ti": {"shortest_A": 3.03, "within_3.48_A": {"per_nm2": 9.1, "mean_A": 3.16}}}, "atoms_at_the_interface": {"lower Al3Sc": {"Al": {"atoms": 9, "mean_bader_charge_e": -0.38}, "Sc": {"atoms": 3, "mean_bader_charge_e": 1.35}}, "TiN": {"Ti": {"atoms": 10, "mean_bader_charge_e": 1.74}, "N": {"atoms": 10, "mean_bader_charge_e": -1.82}}}}, "TiN | upper Al3Sc": {"spacing_of_the_two_first_layers_A": 2.59, "their_ranges_of_heights_A": [0.21, 0.76], "pairs_of_the_two_materials": {"N-Al": {"shortest_A": 2.08, "within_2.3_A": {"per_nm2": 1.1, "mean_A": 2.08}}, "N-Sc": {"shortest_A": 2.35, "within_2.59_A": {"per_nm2": 3.4, "mean_A": 2.47}}, "Ti-Al": {"shortest_A": 2.81, "within_3.19_A": {"per_nm2": 18.2, "mean_A": 2.99}}, "Ti-Sc": {"shortest_A": 3.03, "within_3.48_A": {"per_nm2": 9.1, "mean_A": 3.16}}}, "atoms_at_the_interface": {"TiN": {"Ti": {"atoms": 10, "mean_bader_charge_e": 1.75}, "N": {"atoms": 10, "mean_bader_charge_e": -1.8}}, "upper Al3Sc": {"Sc": {"atoms": 3, "mean_bader_charge_e": 1.35}, "Al": {"atoms": 9, "mean_bader_charge_e": -0.41}}}}, "the leads' deeper relaxed planes": {"lower Al3Sc": {"Al": {"atoms": 18, "mean_bader_charge_e": -0.43}, "Sc": {"atoms": 6, "mean_bader_charge_e": 1.28}}, "upper Al3Sc": {"Sc": {"atoms": 6, "mean_bader_charge_e": 1.28}, "Al": {"atoms": 18, "mean_bader_charge_e": -0.43}}}, "net_bader_charge_e_per_nm2": {"lower Al3Sc": 1.0, "TiN": -1.6, "upper Al3Sc": 0.6}}, "structure": {"about": "The relaxed slab. Its first 24 atoms and its next 24 are perfect crystal, which the lower and the upper lead continue.", "cell_A": [[5.848, 0.0, 0.0], [-2.924, 14.9978, 0.0], [0.0, 0.0, 48.0]], "atoms_A": [["Al", -1.462, 9.168, 8.855], ["Al", 1.462, 14.167, 8.855], ["Al", 1.462, 4.169, 8.855], ["Al", 2.924, 6.668, 8.855], ["Al", 0.0, 11.667, 8.855], ["Al", 0.0, 1.669, 8.855], ["Al", 1.462, 9.168, 8.855], ["Al", -1.462, 14.167, 8.855], ["Al", 4.386, 4.169, 8.855], ["Sc", 0.0, 6.668, 8.855], ["Sc", 2.924, 11.667, 8.855], ["Sc", 2.924, 1.669, 8.855], ["Al", 1.462, 10.835, 6.5], ["Al", 1.462, 0.836, 6.5], ["Al", 4.386, 5.836, 6.5], ["Al", 0.0, 8.335, 6.5], ["Al", 2.924, 13.334, 6.5], ["Al", 2.924, 3.336, 6.5], ["Al", -1.462, 10.835, 6.5], ["Al", 4.386, 0.836, 6.5], ["Al", 1.462, 5.836, 6.5], ["Sc", 2.924, 8.335, 6.5], ["Sc", 0.0, 13.334, 6.5], ["Sc", 0.0, 3.336, 6.5], ["Sc", 1.481, 3.817, 38.933], ["Sc", -1.443, 8.816, 38.933], ["Sc", 1.481, 13.815, 38.933], ["Al", 2.943, 6.316, 38.933], ["Al", 0.019, 11.316, 38.933], ["Al", 0.019, 1.317, 38.933], ["Al", 4.405, 3.817, 38.933], ["Al", 1.481, 8.816, 38.933], ["Al", -1.443, 13.815, 38.933], ["Al", 0.019, 6.316, 38.933], ["Al", 2.943, 11.316, 38.933], ["Al", 2.943, 1.317, 38.933], ["Sc", 4.405, 2.15, 41.287], ["Sc", 1.481, 7.149, 41.287], ["Sc", -1.443, 12.148, 41.287], ["Al", 0.019, 4.649, 41.287], ["Al", 2.943, 9.649, 41.287], ["Al", 0.019, 14.648, 41.287], ["Al", 1.481, 2.15, 41.287], ["Al", 4.405, 7.149, 41.287], ["Al", 1.481, 12.148, 41.287], ["Al", 2.943, 4.649, 41.287], ["Al", 0.019, 9.649, 41.287], ["Al", 2.943, 14.648, 41.287], ["Al", 1.509, 4.253, 16.022], ["Al", -1.365, 9.208, 15.704], ["Al", 1.481, 14.067, 15.864], ["Al", 0.012, 1.525, 16.447], ["Al", 2.937, 6.924, 16.366], ["Al", 0.011, 11.655, 15.949], ["Al", 4.352, 4.259, 16.021], ["Al", 1.382, 9.213, 15.703], ["Al", -1.463, 14.07, 15.863], ["Sc", 2.935, 1.598, 16.142], ["Sc", 0.011, 6.828, 16.079], ["Sc", 2.935, 11.511, 16.006], ["Al", 4.39, 5.815, 13.638], ["Al", 1.466, 10.845, 13.545], ["Al", 1.46, 0.836, 13.657], ["Al", 2.931, 3.334, 13.707], ["Al", 0.008, 8.285, 13.526], ["Al", 2.931, 13.316, 13.608], ["Al", 1.471, 5.816, 13.637], ["Al", -1.452, 10.845, 13.546], ["Al", 4.402, 0.836, 13.657], ["Sc", 0.007, 3.323, 13.654], ["Sc", 2.932, 8.29, 13.522], ["Sc", 0.008, 13.353, 13.494], ["Al", 1.462, 7.482, 11.202], ["Al", -1.461, 12.506, 11.191], ["Al", 4.391, 2.505, 11.249], ["Al", 0.004, 4.997, 11.26], ["Al", 2.928, 10.0, 11.202], ["Al", 2.928, 0.035, 11.227], ["Al", -1.454, 7.482, 11.202], ["Al", 1.469, 12.506, 11.19], ["Al", 1.465, 2.506, 11.249], ["Sc", 2.929, 4.984, 11.265], ["Sc", 0.004, 9.999, 11.215], ["Sc", 0.004, 0.007, 11.255], ["Ti", -1.417, 11.931, 18.613], ["Ti", 1.443, 11.928, 18.614], ["Ti", -1.438, 8.907, 18.502], ["Ti", 1.467, 8.91, 18.496], ["Ti", 4.401, 5.814, 18.612], ["Ti", 1.475, 5.818, 18.614], ["Ti", 4.391, 2.922, 18.632], ["Ti", 1.484, 2.92, 18.637], ["Ti", 1.471, 14.88, 18.604], ["Ti", -1.442, 14.88, 18.596], ["N", 0.014, 10.386, 18.618], ["N", 2.938, 10.464, 18.459], ["N", 0.014, 7.332, 18.45], ["N", 2.937, 7.378, 18.471], ["N", 0.014, 4.353, 18.639], ["N", 2.938, 4.384, 18.67], ["N", 0.014, 1.401, 18.531], ["N", 2.937, 1.408, 18.484], ["N", 2.938, 13.401, 18.617], ["N", 0.014, 13.408, 18.637], ["Ti", 0.014, 10.374, 20.686], ["Ti", 2.938, 10.382, 20.636], ["Ti", 0.014, 7.395, 20.626], ["Ti", 2.938, 7.397, 20.636], ["Ti", 0.013, 4.383, 20.722], ["Ti", 2.939, 4.39, 20.732], ["Ti", 0.014, 1.387, 20.683], ["Ti", 2.938, 1.389, 20.675], ["Ti", 2.939, 13.406, 20.703], ["Ti", 0.013, 13.405, 20.722], ["N", 1.479, 8.888, 20.622], ["N", -1.45, 8.888, 20.623], ["N", 1.474, 5.894, 20.686], ["N", 4.403, 5.894, 20.685], ["N", 1.479, 2.884, 20.714], ["N", 4.398, 2.883, 20.714], ["N", -1.446, 14.897, 20.694], ["N", 1.474, 14.895, 20.695], ["N", -1.451, 11.889, 20.68], ["N", 1.479, 11.89, 20.679], ["Ti", 1.477, 8.888, 22.795], ["Ti", -1.448, 8.888, 22.785], ["Ti", 1.476, 5.896, 22.814], ["Ti", 4.402, 5.9, 22.816], ["Ti", 1.477, 2.882, 22.837], ["Ti", 4.399, 2.885, 22.854], ["Ti", -1.446, 14.894, 22.843], ["Ti", 1.476, 14.896, 22.823], ["Ti", -1.448, 11.883, 22.813], ["Ti", 1.477, 11.887, 22.812], ["N", 2.938, 7.393, 22.792], ["N", 0.015, 7.395, 22.793], ["N", 2.938, 4.389, 22.846], ["N", 0.016, 4.39, 22.844], ["N", 2.939, 1.391, 22.835], ["N", 0.014, 1.391, 22.833], ["N", 0.016, 13.391, 22.84], ["N", 2.937, 13.39, 22.837], ["N", 0.015, 10.387, 22.81], ["N", 2.938, 10.385, 22.798], ["Ti", 2.94, 7.395, 24.926], ["Ti", 0.014, 7.398, 24.935], ["Ti", 2.937, 4.384, 24.949], ["Ti", 0.016, 4.388, 24.953], ["Ti", 2.939, 1.39, 24.977], ["Ti", 0.015, 1.391, 24.967], ["Ti", 0.016, 13.395, 24.947], ["Ti", 2.938, 13.392, 24.951], ["Ti", 0.013, 10.384, 24.919], ["Ti", 2.94, 10.382, 24.938], ["N", 4.401, 5.892, 24.923], ["N", 1.477, 5.892, 24.927], ["N", 4.401, 2.888, 24.968], ["N", 1.476, 2.886, 24.974], ["N", 1.478, 14.893, 24.967], ["N", -1.448, 14.891, 24.957], ["N", 1.479, 11.888, 24.925], ["N", -1.449, 11.887, 24.923], ["N", 1.478, 8.889, 24.932], ["N", -1.448, 8.889, 24.929], ["Ti", 4.4, 5.892, 27.042], ["Ti", 1.478, 5.899, 27.057], ["Ti", 4.401, 2.882, 27.1], ["Ti", 1.477, 2.888, 27.135], ["Ti", 1.477, 14.892, 27.136], ["Ti", -1.446, 14.9, 27.089], ["Ti", 1.476, 11.877, 27.056], ["Ti", -1.446, 11.881, 27.044], ["Ti", 1.477, 8.891, 27.084], ["Ti", -1.447, 8.891, 27.09], ["N", 0.019, 4.387, 27.092], ["N", 2.936, 4.387, 27.093], ["N", 0.014, 1.39, 27.141], ["N", 2.941, 1.391, 27.14], ["N", 2.936, 13.39, 27.083], ["N", 0.019, 13.391, 27.083], ["N", 2.941, 10.384, 27.064], ["N", 0.013, 10.383, 27.066], ["N", 2.941, 7.396, 27.061], ["N", 0.013, 7.395, 27.062], ["Ti", -0.003, 4.439, 29.174], ["Ti", 2.957, 4.442, 29.176], ["Ti", 0.017, 1.389, 29.274], ["Ti", 2.937, 1.39, 29.267], ["Ti", 2.968, 13.343, 29.158], ["Ti", -0.012, 13.339, 29.159], ["Ti", 2.944, 10.407, 29.152], ["Ti", 0.009, 10.408, 29.159], ["Ti", 2.949, 7.367, 29.144], ["Ti", 0.006, 7.369, 29.142], ["N", 1.477, 2.956, 29.318], ["N", 4.402, 2.879, 29.197], ["N", -1.447, 14.897, 29.152], ["N", 1.477, 14.815, 29.317], ["N", -1.447, 11.878, 29.13], ["N", 1.477, 11.87, 29.126], ["N", -1.446, 8.886, 29.285], ["N", 1.477, 8.886, 29.24], ["N", 4.401, 5.896, 29.109], ["N", 1.477, 5.923, 29.137], ["Sc", -1.446, 8.829, 31.634], ["Sc", 1.478, 14.011, 31.716], ["Sc", 1.478, 3.658, 31.755], ["Al", 0.027, 11.414, 31.851], ["Al", 0.073, 1.301, 32.082], ["Al", 2.983, 6.22, 31.803], ["Al", 1.477, 8.879, 31.323], ["Al", -1.446, 13.844, 31.789], ["Al", 4.401, 3.746, 31.736], ["Al", 2.932, 11.416, 31.85], ["Al", 2.887, 1.305, 32.08], ["Al", -0.024, 6.223, 31.802], ["Sc", 1.479, 7.172, 34.143], ["Sc", -1.445, 12.12, 34.265], ["Sc", 4.403, 2.185, 34.294], ["Al", 2.935, 9.652, 34.114], ["Al", 0.013, 14.628, 34.216], ["Al", 0.012, 4.671, 34.174], ["Al", 4.403, 7.155, 34.104], ["Al", 1.479, 12.16, 34.13], ["Al", 1.479, 2.179, 34.267], ["Al", 0.023, 9.652, 34.114], ["Al", 2.946, 14.628, 34.218], ["Al", 2.947, 4.672, 34.173], ["Sc", 4.404, 5.501, 36.535], ["Sc", 1.48, 10.483, 36.52], ["Sc", 1.48, 0.477, 36.568], ["Al", 0.016, 7.987, 36.537], ["Al", 2.939, 12.973, 36.584], ["Al", 2.937, 2.998, 36.594], ["Al", 1.48, 5.497, 36.542], ["Al", -1.444, 10.454, 36.552], ["Al", 4.404, 0.472, 36.585], ["Al", 2.943, 7.987, 36.537], ["Al", 0.021, 12.973, 36.583], ["Al", 0.023, 2.998, 36.594]]}, "run_times": ["r²SCAN relaxation of a bulk crystal, in our DFT code (4 atoms): 11 s on 16 vCPUs (AMD EPYC).", "r²SCAN relaxation of a bulk crystal, in our DFT code (2 atoms): 6 s on 8 vCPUs (AMD EPYC).", "r²SCAN relaxation of the bulk crystals on their common plane lattice, in our DFT code (4 atoms): 111 s on 16 vCPUs (AMD EPYC).", "search for the stack's forms with the learned potentials PET-MAD-XS and PET-MAD, 2 runs (240 atoms): 1,430 to 1,527 s each on 16 vCPUs (AMD EPYC).", "r²SCAN relaxation of the stack, in our DFT code, 8 runs (236 to 240 atoms): 546 to 2,504 s each on 32 vCPUs (AMD EPYC, AMD EPYC 9755, Intel Xeon).", "r²SCAN single point of a strained bulk crystal, in our DFT code (4 atoms): 110 s on 16 vCPUs (AMD EPYC).", "r²SCAN single point, in our DFT code, 2 runs (180 to 240 atoms): 110 to 142 s each on one H100.", "r²SCAN relaxation of one of the parted halves, in our DFT code, 2 runs (60 atoms): 86 to 121 s each on 16 vCPUs (AMD EPYC, Intel Xeon).", "r²SCAN single point, in our DFT code, 2 runs (60 atoms): 1,035 to 1,170 s each on 16 vCPUs (Intel Xeon).", "PBEsol relaxation of a bulk crystal, in our DFT code (4 atoms): 15 s on 16 vCPUs (AMD EPYC).", "PBEsol single point, in our DFT code, 2 runs (60 atoms): 278 to 625 s each on 16 vCPUs (AMD EPYC, Intel Xeon).", "RPBE relaxation of a bulk crystal, in our DFT code (4 atoms): 18 s on 16 vCPUs (AMD EPYC).", "RPBE single point, in our DFT code, 2 runs (60 atoms): 511 to 645 s each on 16 vCPUs (Intel Xeon).", "r²SCAN relaxation of one of the parted halves, in our DFT code (180 atoms): 219 s on 32 vCPUs (AMD EPYC).", "r²SCAN single point, in our DFT code (180 atoms): 1,881 s on 32 vCPUs (AMD EPYC).", "PBEsol single point, in our DFT code (180 atoms): 1,316 s on 32 vCPUs (AMD EPYC).", "RPBE single point, in our DFT code (180 atoms): 3,799 s on 32 vCPUs (Intel Xeon).", "PBEsol single point, in our DFT code, 2 runs (180 to 240 atoms): 75 to 83 s each on one H100.", "RPBE single point, in our DFT code, 2 runs (180 to 240 atoms): 63 to 76 s each on one H100.", "r²SCAN relaxation of one of the parted halves, in our DFT code (180 atoms): 27 s on one H100.", "r²SCAN transmission in our DFT code (336 atoms): 145 s on one H100.", "PBEsol transmission in our DFT code (336 atoms): 164 s on one H100.", "LAK transmission in our DFT code (336 atoms): 174 s on one H100."]}